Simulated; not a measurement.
{"material": "amorphous Zr₆₂Ir₁₄Ni₁₄Hf₁₀", "family": "amorphous metals", "design": {"base": "Zr", "second": "Ir", "second_percent": 14, "third": "Ni", "third_percent": 14, "fourth": "Hf", "fourth_percent": 10}, "nominal_atomic_percent": {"Hf": 10.0, "Ir": 14.0, "Ni": 14.0, "Zr": 62.0}, "method": "One cell of this glass, which learned potentials quenched from the melt and DFT then relaxed. One cell's values scatter about the glass's. So fast a quench leaves more disorder than a real glass has, and the composition may really crystallise or unmix. VASP then calculated the cells in r²SCAN at one k-point, without spin. A cell counts as relaxed if no force is over 0.15 eV/Å. For the moduli, our DFT code relaxed the atoms of this cell further, to a tolerance of 0.01 eV/Å, in r²SCAN at one k-point, at VASP's volume and with spin treated as in VASP. No atom moved by more than 0.09 Å. Our DFT code then relaxed the atoms again under each of six strains, at ±1%. A cell gives no moduli if an atom then moves by over 0.15 Å. One k-point is coarse for a metal, so a finer mesh could move the moduli either way. The moduli are Voigt's averages, an upper bound. Neighbours are counted within the mean of their solid-angle shells, and their means are over the atoms. The mean bond length averages each kind of bond's median. The formation energy is from the elements' crystals and molecules, whose runs had their own cutoff and k-meshes, with no correction.", "check_against_measurements": {"summary": "Against measurements on amorphous metals, this method's mean error, and its root-mean-square error in a change, were: density 3% high and 9% (31 cases); Young's modulus 9% low and 17% (58 cases, and 2 with no value). Over amorphous materials of all sorts, they were 1% high and 2% for 50 bond lengths, and 1% high and 13% for 53 coordination numbers. No formation energy or thermal conductivity was compared. Magnetisations were compared almost only for alloys rich in Fe, Co and Ni. The spins start parallel, so a dilute alloy can keep a moment here and really be no ferromagnet, as Co₄₅Y₅₅ did, with 0.12 T. Moduli for which DFT relaxed the atoms under strain, as here, weren't compared with measurements. In those that were, a learned potential proposed how the atoms shift, which relaxes them less fully, and so gives stiffer values. So this record's method is probably further below measured moduli, on average, than that comparison shows.", "properties": {"density": {"bar": "missed, with an error in a change of 9%, against a bar of 5.5% and 80% for predicting no change", "least_change_taken_as_resolved": "10%"}, "Young's modulus": {"bar": "unchecked", "least_change_taken_as_resolved": "22%"}}}, "atoms_in_the_cell": {"Hf": 10, "Ir": 14, "Ni": 14, "Zr": 62}, "density_g_per_cm3": 9.088, "youngs_modulus_gpa": 65.696, "mean_coordination": 12.22, "mean_bond_length_angstrom": 3.044, "formation_energy_ev_per_atom": -0.338, "bulk_modulus_gpa": 116.365, "shear_modulus_gpa": 23.364, "failures": [], "structure_from_the_learned_potential": {"cubic_cell_side_angstrom": 12.602, "positions_angstrom": {"Hf": [[0.042, 4.718, 5.166], [11.458, 7.201, 9.461], [8.424, 6.329, 1.656], [5.961, 6.996, 11.651], [0.771, 0.611, 10.308], [10.756, 7.452, 12.547], [5.162, 9.935, 12.483], [0.425, 8.872, 1.294], [0.773, 5.811, 0.614], [1.9, 8.824, 5.46]], "Ir": [[3.833, 11.824, 1.322], [3.851, 3.903, 7.014], [6.837, 6.609, 3.784], [7.269, 1.2, 3.648], [9.326, 7.766, 7.276], [6.336, 4.553, 10.517], [5.97, 1.746, 11.414], [5.155, 12.439, 7.433], [9.571, 2.321, 8.431], [9.423, 12.216, 7.068], [0.33, 3.885, 2.649], [11.097, 1.212, 11.927], [3.339, 7.403, 10.868], [0.03, 5.355, 7.86]], "Ni": [[12.445, 8.853, 3.918], [11.279, 3.12, 6.467], [0.754, 7.749, 11.351], [11.826, 5.379, 11.24], [4.608, 7.8, 6.889], [0.325, 11.171, 8.826], [3.07, 1.34, 6.233], [6.058, 7.87, 1.575], [8.285, 8.586, 3.141], [2.706, 4.207, 1.665], [6.702, 9.412, 10.524], [2.201, 2.82, 10.239], [10.487, 9.139, 2.107], [2.186, 11.882, 5.105]], "Zr": [[9.072, 5.964, 5.133], [7.055, 3.921, 8.128], [7.304, 11.861, 5.424], [6.288, 0.072, 0.962], [7.087, 8.499, 5.68], [10.526, 4.13, 0.529], [4.543, 10.309, 5.908], [4.442, 2.261, 9.086], [11.773, 1.391, 1.935], [1.786, 6.507, 3.361], [5.643, 5.463, 5.871], [11.854, 0.831, 7.528], [1.55, 5.384, 10.038], [11.291, 6.661, 2.955], [8.694, 11.375, 2.593], [7.134, 7.044, 8.518], [2.147, 1.343, 2.397], [7.969, 11.763, 11.383], [2.427, 10.259, 11.055], [7.313, 0.853, 8.453], [8.151, 9.193, 0.573], [12.326, 11.296, 3.153], [8.66, 2.546, 5.911], [3.926, 4.333, 11.93], [8.594, 2.411, 10.895], [3.46, 1.028, 11.949], [2.453, 6.147, 6.578], [8.894, 5.607, 10.895], [4.43, 0.16, 3.988], [4.323, 7.752, 4.124], [10.709, 9.935, 7.971], [5.949, 10.041, 3.016], [2.574, 11.909, 7.94], [11.893, 7.516, 6.232], [7.438, 10.415, 8.138], [3.012, 3.621, 4.411], [10.643, 11.298, 0.459], [4.426, 5.768, 9.007], [4.929, 5.431, 2.215], [7.246, 3.846, 3.502], [1.446, 8.635, 8.519], [0.581, 1.534, 4.868], [10.392, 3.497, 3.586], [1.445, 2.964, 7.663], [5.609, 2.149, 5.875], [4.864, 2.463, 1.978], [2.682, 10.221, 3.031], [8.856, 1.562, 1.385], [3.325, 7.657, 0.882], [9.938, 5.043, 7.852], [0.949, 2.89, 12.479], [12.039, 9.92, 10.875], [7.03, 3.903, 0.386], [0.035, 10.968, 6.024], [5.176, 11.888, 10.148], [9.063, 8.83, 10.306], [10.295, 0.334, 4.642], [4.554, 9.053, 9.122], [9.986, 9.616, 4.833], [10.271, 12.483, 9.81], [11.599, 3.186, 9.893], [1.048, 11.899, 0.52]]}}, "structure_relaxed_by_dft": {"cubic_cell_side_angstrom": 12.602, "positions_angstrom": {"Hf": [[0.139, 4.841, 5.119], [11.427, 7.079, 9.52], [8.515, 6.261, 1.601], [6.077, 6.873, 11.653], [0.844, 0.703, 10.229], [10.824, 7.412, 12.483], [5.278, 9.888, 12.29], [0.387, 8.871, 1.295], [1.216, 5.837, 0.597], [1.858, 8.956, 5.498]], "Ir": [[3.825, 11.608, 1.226], [3.869, 3.928, 6.963], [6.755, 6.535, 3.675], [7.142, 1.203, 3.645], [9.24, 7.864, 7.022], [6.356, 4.277, 10.51], [5.97, 1.628, 11.444], [5.091, 12.598, 7.359], [9.502, 2.554, 8.491], [9.356, 12.464, 7.092], [0.426, 3.857, 2.668], [11.115, 1.27, 12.072], [3.382, 7.129, 11.185], [0.053, 5.457, 7.752]], "Ni": [[12.398, 8.777, 3.938], [11.321, 3.309, 6.448], [0.757, 7.803, 11.37], [12.069, 5.42, 11.504], [4.762, 7.798, 6.963], [0.268, 11.183, 8.85], [3.053, 1.478, 5.934], [6.133, 7.78, 1.517], [8.235, 8.507, 3.057], [2.778, 3.847, 1.602], [6.739, 9.314, 10.456], [2.215, 2.999, 10.283], [10.469, 9.0, 2.091], [2.095, 11.91, 5.102]], "Zr": [[9.142, 6.074, 4.925], [7.132, 3.904, 8.104], [7.287, 11.89, 5.495], [6.28, 12.523, 0.878], [7.057, 8.55, 5.536], [10.57, 4.016, 0.53], [4.59, 10.29, 6.07], [4.41, 2.256, 9.114], [11.826, 1.348, 2.02], [1.857, 6.591, 3.359], [5.736, 5.54, 5.952], [11.731, 1.064, 7.546], [1.553, 5.524, 9.989], [11.401, 6.552, 2.774], [8.47, 11.278, 2.667], [7.183, 7.019, 8.53], [2.212, 1.177, 2.521], [8.034, 11.603, 11.164], [2.388, 10.23, 11.008], [7.358, 0.821, 8.618], [8.194, 9.154, 0.575], [12.291, 11.25, 3.221], [8.729, 2.477, 5.893], [3.94, 4.292, 11.89], [8.65, 2.256, 11.046], [3.432, 1.002, 12.039], [2.514, 6.244, 6.608], [8.931, 5.399, 10.794], [4.497, 0.044, 4.015], [4.284, 7.779, 4.17], [10.397, 10.046, 7.992], [5.769, 9.921, 2.886], [2.464, 12.171, 7.79], [11.901, 7.632, 6.269], [7.214, 10.364, 8.143], [3.055, 3.749, 4.36], [10.55, 11.308, 0.561], [4.547, 5.629, 9.031], [4.773, 5.528, 2.08], [7.175, 3.884, 3.545], [1.353, 8.722, 8.512], [0.504, 1.568, 4.928], [10.483, 3.505, 3.652], [1.473, 3.036, 7.721], [5.622, 2.192, 5.886], [4.885, 2.413, 1.986], [2.573, 10.323, 3.122], [8.82, 1.528, 1.556], [3.343, 8.201, 1.039], [9.886, 5.208, 7.703], [0.918, 2.823, 12.534], [11.959, 9.894, 10.889], [7.057, 3.891, 0.446], [12.524, 11.01, 6.202], [5.096, 11.848, 10.037], [9.051, 8.597, 10.304], [10.227, 0.209, 4.559], [4.482, 8.817, 9.273], [9.968, 9.64, 4.794], [10.44, 0.018, 9.889], [11.57, 3.42, 9.91], [0.986, 11.878, 0.482]]}}, "run_times": ["tight r²SCAN relaxation in our DFT code, 6 runs (100 atoms): 101 to 324 s each on 16 vCPUs (AMD EPYC, Intel Xeon).", "r²SCAN relaxations in our DFT code at a strain of each sign, 24 runs (100 atoms): 117 to 709 s each on 16 vCPUs (AMD EPYC, Intel Xeon)."]}